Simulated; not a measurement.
{"formula": "LaAg(CO3)2", "space_group": "C2/c", "property": "spin–orbit splittings at the band edges", "method": {"name": "r²SCAN with spin–orbit coupling", "program": "dft", "known_error": "In our tests on 11 semiconductors with no atom heavier than tellurium, r²SCAN's split-off energies were typically 5% under the measured ones (in Carrier and Wei, arXiv:cond-mat/0403409), while its gaps are usually too narrow, and its spin splittings have had only one test against measurement (Sakano et al., arXiv:1205.3005)."}, "notes": ["The bands, and so the gap, were made self-consistent with spin–orbit coupling, with no atom moved.", "The crystal has an inversion, which with time reversal keeps every level twofold, so no band's spins are split.", "Coordinates of k are in the reciprocal axes of the conventional cell.", "The remaining notes are on the crystal's structure and ground state.", "r²SCAN puts Cu's and Ag's filled d levels too high, so such a compound's gap is typically 0.8 to 1.5 eV too narrow, and can close."], "values": {"r²SCAN_gap_without_the_coupling_eV": 3.67, "r²SCAN_gap_with_the_coupling_eV": 3.64, "valence_top_at": "near k = (0.29, 0.37, 0.13)", "conduction_bottom_at": "Γ", "valence_spin_splitting_meV": 0, "valence_spin_splitting_coefficient_α_eV_Å": 0, "conduction_spin_splitting_meV": 0, "conduction_spin_splitting_coefficient_α_eV_Å": 0}, "structure": {"cell": {"a": 10.209, "b": 8.422, "c": 7.611, "beta": 122.92}, "sites": [["Ag", "4e", 0, 0.0685, 0.25], ["La", "4e", 0, 0.5995, 0.25], ["C", "8f", 0.2433, 0.3719, 0.2931], ["O", "8f", 0.1013, 0.3781, 0.1309], ["O", "8f", 0.151, 0.1992, 0.7146], ["O", "8f", 0.2312, 0.0546, 0.5424]], "relaxed_in": "r²SCAN", "starting_structure": "a calculated one from the Alexandria database"}, "ground_state": {"method": "r²SCAN", "program": "dft", "energy_above_hull_meV_per_atom": 34, "magnetic_order": "none"}, "notes_on_the_results": {"notes": ["Without the coupling, neither edge is a threefold level that lies clear of the other bands, so no split-off energy is given."]}, "run_times": {"this_property": ["r²SCAN+SOC single point with band energies (20 atoms, 36 k-points, with a search for the band edges over many further k-points): 16 s on 16 vCPUs (AMD EPYC)."]}}